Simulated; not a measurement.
{"fragment": "N2H4", "formula": "H4N2", "covered_by": "chd*, 2 in the cell, or 1.3 a nm²", "abbreviations": {"chd": "1,3-cyclohexadiene, C6H8"}, "face": "Ru(0001)", "about": "Part of a network of reactions for the thermal atomic layer deposition of Ru on itself. The slab was cut from the crystal at rev-vdW-DF2's lattice (a = 2.711, c = 4.276 Å), and is 6.4 Å thick, with its lowest 50% of atoms held. In rev-vdW-DF2's tests of this slab with Cl, CO and an adatom, a finer k-mesh than the energies' moved an energy of adsorption by up to 0.01 eV (0.5%), a wider cell (where the site was the same) by 0.01 eV (0.6%), and more held layers by 0.07 eV (3.3%), where the percentages are of those energies' mean size.", "method": "Plane-wave PAW DFT in our DFT code. rev-vdW-DF2 made the structures and vibrations, from starts that learned potentials proposed, and r²SCAN+rVV10, optB88-vdW and RPBE are single points on those structures. optB88-vdW is close kin to rev-vdW-DF2, so their agreement shows little. RPBE has no dispersion, so it binds large fragments too weakly, to the slab and to each other. A star marks what is adsorbed. Energies are electronic, with no zero-point energy unless they say so. PET-MAD ran with D3 dispersion. The slab is Ru100, with its lowest 50 atoms held, in a cell of 1.59 nm² by 22.5 Å, with a dipole correction. Its k-mesh is 2×2 shifted for structures and 3×3 shifted for energies, which are extrapolated from a Gaussian smearing of 0.2 eV. Each energy had a search for lower electronic states. rev-vdW-DF2's also tested for a magnet, and the other methods have spin only where it found one. In a bond or a structure the slab's atoms are marked (s) and the layer's (l), and z is from the slab's highest atom under the layer alone. Atoms count as bonded within 1.22 times the sum of their covalent radii plus 0.1 Å, and hollows of different stacking aren't told apart. Wavenumbers are with the slab held still, so by the reduced mass the stretch of a bond to one of its atoms is too low, by up to about half where that atom is much the lighter. The layer is held still too, so the stretch of a heavy atom's bond to one of its light atoms can be several times too low. The layer's copies are spectators, and whatever the equation names is added to them. Every structure has that same count, which stay whole on the slab but are arranged anew, and its energy is taken against the layer alone, as its own search arranged it, which needn't be the lowest way. What is added can squeeze the spectators into the rest of a small cell, which can cost more than on a wide face at this coverage. Only a metal atom that is added, bare or in a complex, may bond to spectators, and not if one of its ligands is their like. Any other bond to one counts as another species, and so as another step. Whether such a layer would form, or last at a process's temperature, isn't tested here.", "the_layer_alone_in_rev-vdW-DF2": {"copies_by_their_bonds": {"C to 1 Ru (×3); C to 2 Ru; H to 1 Ru": 2}}, "known_errors": ["Against 9 binding energies of H, O and small molecules on Ru, Rh and Ir, derived from measurements, the mean absolute error was 0.33 eV (29% of the mean size) in rev-vdW-DF2, 0.49 (43%) in r²SCAN+rVV10, 0.33 (29%) in optB88-vdW and 0.29 (25%) in RPBE. In rev-vdW-DF2, all of them were too strong. RPBE's error is mostly that of NH₃ and two alkanes, which it binds too weakly or not at all. In rev-vdW-DF2, 7 differences between them of over 0.2 eV (0.61 on average) were 25% off, and 100% had the right sign. So rev-vdW-DF2 missed our pass mark (0.2 eV and 25%, with differences under 50% off and 85% right in sign). Trends between faces are barely tested. No measured case had a halogen, a precursor or a large ligand, or was on Mo or a compound.", "That check is of clean faces. Among spectators only two values were checked, water's binding among O on Ru and CO's barrier to burning among O on Rh (with 0.44 of a layer, against the measured 0.5), and the mean absolute error was 0.18 eV (20% of the mean size) in rev-vdW-DF2, 0.33 (37%) in r²SCAN+rVV10, 0.18 (21%) in optB88-vdW and 0.27 (30%) in RPBE. These are too few for a pass.", "A lower arrangement may exist. A fragment that is no step's reactant has seldom had such a start.", "Of 161 random states and tops on covered faces, a search twice as long from another seed found one lower by over 0.1 eV for 29 (18%), by 1.12 eV at most, and only a higher one for 25. It found one for 1 of the 2 that had none.", "In 14 random cases with no spin in the narrower cells, VASP's r²SCAN+rVV10 gave the saddles' heights over their two ends within 0.008 eV of this program's on average (1.0% of their mean size), and 0.04 eV at worst."], "search": "The learned potential PET-MAD relaxed 73 starts, and then 32 changes to the lowest. Another learned potential relaxed the lowest again. DFT relaxed 4 of the proposed structures.", "reaction": "N2H4(g) → N2H4*", "its_energy_eV": {"covered": {"rev-vdW-DF2": -1.36, "r²SCAN+rVV10": -1.52, "optB88-vdW": -1.32, "RPBE": -0.45, "range": "1.07 eV, 92% of their mean size (0.20 eV without RPBE)", "signs": "agree"}, "clean": {"rev-vdW-DF2": -1.74, "r²SCAN+rVV10": -1.91, "optB88-vdW": -1.68, "RPBE": -0.78}}, "rise_from_the_clean_face_eV": {"rev-vdW-DF2": 0.37, "r²SCAN+rVV10": 0.4, "optB88-vdW": 0.35, "RPBE": 0.34, "range": "0.06 eV, 16% of their mean size (0.05 eV without RPBE)", "signs": "agree"}, "in_rev-vdW-DF2": {"bonded": "N to 1 Ru (×2)", "bonded_on_the_clean_face": "N to 1 Ru (×2)", "bonds_to_the_slab_Å": {"N1–Ru(s)": [2.2], "N4–Ru(s)": [2.19]}, "own_bonds_Å": {"N1–H2": 1.03, "N1–H3": 1.03, "N1–N4": 1.47, "N4–H5": 1.03, "N4–H6": 1.03}, "bader_charge_e": 0.13, "bader_charges_e": {"N1": -0.69, "H2": 0.37, "H3": 0.38, "N4": -0.69, "H5": 0.37, "H6": 0.39}, "work_function_eV": {"the_layer_alone": 4.05, "with_it": 3.46}, "wavenumbers_cm-1": "121 131 174 315 405 482 494 841 1025 1036 1118 1319 1517 1527 3227 3242 3336 3342", "to_the_nearest_spectators_Å": ["H3–H(l) 3.59", "H2–H(l) 3.83"], "structure_Å": "N1 0.00 0.00 2.02; H2 -0.47 -0.62 2.70; H3 -0.15 0.99 2.27; N4 1.45 -0.24 2.02; H5 1.93 0.37 2.69; H6 1.61 -1.23 2.27; Ru(s) -0.63 -0.11 -0.08; Ru(s) 2.07 -0.09 -0.09; H(l) -3.73 1.22 2.48; H(l) -3.03 -3.44 2.40"}, "notes": ["Some of the clean face's values are from a cell of another width."], "run_times": ["a search for a fragment's layers with the learned potential PET-MAD (226 atoms): 4,389 s on 16 vCPUs (AMD EPYC).", "anneals by molecular dynamics, and relaxations with a learned potential, and not DFT (128 atoms): 90 s on one shared H100.", "relaxations with a learned potential, and not DFT, 2 runs (128 to 134 atoms): 2 to 3 s each on one shared H100.", "rev-vdW-DF2 relaxation of a slab in our DFT code, 9 runs (128 to 134 atoms): 242 to 924 s each on 16 vCPUs (AMD EPYC, Intel Xeon).", "rev-vdW-DF2 single point on a slab in our DFT code, with a search for lower electronic states, 4 runs (128 to 134 atoms): 69 to 1,173 s each on 16 vCPUs (AMD EPYC).", "a search for a fragment's poses with the learned potential PET-MAD (106 atoms): 143 s on 16 vCPUs (AMD EPYC).", "a search for a fragment's poses among spectators with the learned potential PET-MAD (134 atoms): 709 s on 16 vCPUs (AMD EPYC).", "r²SCAN+rVV10 single point on a slab in our DFT code, with a search for lower electronic states, 2 runs (128 to 134 atoms): 467 to 652 s each on 16 vCPUs (Intel Xeon).", "optB88-vdW single point on a slab in our DFT code, with a search for lower electronic states, 2 runs (128 to 134 atoms): 107 to 133 s each on 16 vCPUs (AMD EPYC).", "RPBE single point on a slab in our DFT code, with a search for lower electronic states, 2 runs (128 to 134 atoms): 128 to 175 s each on 16 vCPUs (AMD EPYC, Intel Xeon).", "rev-vdW-DF2 force constants of an adsorbate by finite differences in our DFT code (134 atoms): 1,013 s on 16 vCPUs (AMD EPYC)."]}